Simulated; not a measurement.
{"series": "Capture at the levels of Ca_Al–Ca_Al in α-Al₂O₃", "what_changes": "the charge", "about": "These values are gathered from the members' own records, and the series may have further members that aren't given here. A pair of members is compared in the methods that have both. The methods disagree on it if two put it in opposite orders, each by more than any stated margin, and it's otherwise too close to tell if one is within that margin. Signs are counted likewise. A percentage is null where the mean size is within the margin. Agreement between methods doesn't show that they're right.", "quantities": [{"quantity": "the level above the valence band, in eV", "methods_and_checks": ["DFT, in supercells of 120 to 224 sites, with the screened hybrid HSE06, r²SCAN with 1/ε∞ of exact exchange (DD-r²SCAN), the middle-range hybrid HISS and plain r²SCAN. Each has its own band edges and its own curves, along the line between the two charges' minima. A small v is a vacancy. HSE06's levels passed their lab check, missing 55 measured ones, mostly in Si, Ge and GaN, by 0.13 eV on average (10% of the gap), while HISS's and r²SCAN's failed it. HSE06's differences within a host missed by 0.14 eV, nearly their own mean size, its only three in oxides were about 0.4 eV too shallow, and no gate oxide or silicon nitride was checked."], "members": [{"member": "(+2/+1)", "note": "Its own record has further notes. It's outside the gap in r²SCAN. The search for starts, in HSE06 or r²SCAN, met a state well under its own lowest Ca_Al–Ca_Al(+2), at this charge or another, in which the host had rearranged further or another defect had formed. That state wasn't taken as a start. The search for starts, in HSE06 or r²SCAN, met a state well under its own lowest Ca_Al–Ca_Al(+1), at this charge or another, in which the host had rearranged further or another defect had formed. That state wasn't taken as a start.", "HSE06": 0.31, "DD-r²SCAN": 1.25, "HISS": 0.72, "r²SCAN": -0.29}, {"member": "(+1/0)", "note": "Its own record has further notes. The search for starts, in HSE06 or r²SCAN, met a state well under its own lowest Ca_Al–Ca_Al(+1), at this charge or another, in which the host had rearranged further or another defect had formed. That state wasn't taken as a start.", "HSE06": 0.71, "DD-r²SCAN": 1.67, "HISS": 1.12, "r²SCAN": 0.14}, {"member": "(0/-1)", "note": "Its own record has further notes.", "HSE06": 1.49, "DD-r²SCAN": 2.44, "HISS": 2.17, "r²SCAN": 0.36}, {"member": "(-1/-2)", "note": "Its own record has further notes.", "HSE06": 1.81, "DD-r²SCAN": 2.76, "HISS": 2.21, "r²SCAN": 1.22}], "agreement": {"margin": 0.03, "all methods": {"on_each_member's_sign": {"agree": 3}, "on_each_pair's_order": {"agree": 6, "disagree": 0}}, "DD-r²SCAN against HSE06": {"on_each_member's_sign": {"agree": 4, "disagree": 0}, "on_each_pair's_order": {"agree": 6, "disagree": 0}, "mean_difference": 0.95, "mean_absolute_difference_as_percent_of_the_mean_size": 88.0, "mean_absolute_difference_in_changes_between_members_as_percent_of_their_mean_size": 1.1}, "HISS against HSE06": {"on_each_member's_sign": {"agree": 4, "disagree": 0}, "on_each_pair's_order": {"agree": 6, "disagree": 0}, "mean_difference": 0.475, "mean_absolute_difference_as_percent_of_the_mean_size": 44.0, "mean_absolute_difference_in_changes_between_members_as_percent_of_their_mean_size": 15.9}, "r²SCAN against HSE06": {"on_each_member's_sign": {"agree": 3}, "on_each_pair's_order": {"agree": 6, "disagree": 0}, "mean_difference": -0.722, "mean_absolute_difference_as_percent_of_the_mean_size": 66.9, "mean_absolute_difference_in_changes_between_members_as_percent_of_their_mean_size": 32.0}}}, {"quantity": "the mean of the two charges' relaxation energies, in eV", "methods_and_checks": ["DFT, in supercells of 120 to 224 sites, with the screened hybrid HSE06, r²SCAN with 1/ε∞ of exact exchange (DD-r²SCAN), the middle-range hybrid HISS and plain r²SCAN. Each has its own band edges and its own curves, along the line between the two charges' minima. A small v is a vacancy. These missed their lab check: 20 in HSE06, mostly in GaN, were too large by 0.17 eV on average (53% of their mean), as an offset and not a factor, though changes within a host were good to 28%."], "members": [{"member": "(+2/+1)", "note": "Its own record has further notes. HSE06's, HISS's and r²SCAN's rest on an extended curve.", "HSE06": 1.44, "DD-r²SCAN": 1.7, "HISS": 1.73}, {"member": "(+1/0)", "note": "Its own record has further notes. HSE06's and r²SCAN's rest on an extended curve.", "HSE06": 1.43, "DD-r²SCAN": 1.69, "HISS": 1.67, "r²SCAN": 0.86}, {"member": "(0/-1)", "note": "Its own record has further notes. HSE06's and r²SCAN's rest on an extended curve.", "HSE06": 3.64, "DD-r²SCAN": 4.08, "HISS": 4.22}, {"member": "(-1/-2)", "note": "Its own record has further notes.", "HSE06": 1.37, "DD-r²SCAN": 1.56, "HISS": 1.58}]}, {"quantity": "the classical barrier to capturing an electron, in eV, where the level is in the gap and the curves give one under 2.5", "methods_and_checks": ["DFT, in supercells of 120 to 224 sites, with the screened hybrid HSE06, r²SCAN with 1/ε∞ of exact exchange (DD-r²SCAN), the middle-range hybrid HISS and plain r²SCAN. Each has its own band edges and its own curves, along the line between the two charges' minima. A small v is a vacancy. These missed their lab check: half of 16 in HSE06 were 0.12 to 2.3 eV where the measured activation energy is under 0.09, so a high one doesn't show that the real capture is slow."], "members": [{"member": "(+2/+1)", "note": "Its own record has further notes. HSE06's is over 2.5."}, {"member": "(+1/0)", "note": "Its own record has further notes. HSE06's is over 2.5."}, {"member": "(0/-1)", "note": "Its own record has further notes. HSE06's and HISS's rest on an extended curve."}, {"member": "(-1/-2)", "note": "Its own record has further notes."}]}, {"quantity": "the classical barrier to capturing a hole, in eV, where the level is in the gap and the curves give one under 2.5", "methods_and_checks": ["DFT, in supercells of 120 to 224 sites, with the screened hybrid HSE06, r²SCAN with 1/ε∞ of exact exchange (DD-r²SCAN), the middle-range hybrid HISS and plain r²SCAN. Each has its own band edges and its own curves, along the line between the two charges' minima. A small v is a vacancy. These missed their lab check: half of 16 in HSE06 were 0.12 to 2.3 eV where the measured activation energy is under 0.09, so a high one doesn't show that the real capture is slow."], "members": [{"member": "(+2/+1)", "note": "Its own record has further notes.", "DD-r²SCAN": 0.01}, {"member": "(+1/0)", "note": "Its own record has further notes. HSE06's, DD-r²SCAN's, HISS's and r²SCAN's rest on an extended curve.", "HSE06": 0.05, "DD-r²SCAN": 0.0, "HISS": 0.04}, {"member": "(0/-1)", "note": "Its own record has further notes. HSE06's rests on an extended curve.", "DD-r²SCAN": 0.07}, {"member": "(-1/-2)", "note": "Its own record has further notes. HSE06's, DD-r²SCAN's, HISS's and r²SCAN's rest on an extended curve."}]}]}